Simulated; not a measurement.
{"series": "A molecule breaks one of a surface atom's bonds (the etchant: PF₃; the proton's relay: none; the surface: α-quartz SiO₂(0001) with 9.7 geminal silanols per nm²; the site: 1; the atom's end groups at first: F₂; the kind of bond: one to the solid; the earlier steps' gas: HF)", "what_changes": "the number of earlier steps on that atom", "about": "These values are gathered from the members' own records, and the series may have further members that aren't given here. A pair of members is compared in the methods that have both. The methods disagree on it if two put it in opposite orders, each by more than any stated margin, and it's otherwise too close to tell if one is within that margin. Signs are counted likewise. A percentage is null where the mean size is within the margin. Agreement between methods doesn't show that they're right.", "quantities": [{"quantity": "the barrier from the lowest earlier minimum on the surface to the saddle, in eV", "methods_and_checks": ["Plane-wave PAW DFT on slabs in VASP 6.6.1, with no zero-point terms. A learned potential proposed the structures, r²SCAN+rVV10 converged them, and any other method is a single point on those. Where 17 saddles from the same search were set against experiments, mostly for small molecules on silicon and metals, r²SCAN+rVV10's energy from the gas was off by 0.38 eV on average (70% of their mean size), and too low in 16. Against seven measured activation energies of eliminations from silanes, halodisilanes and germanes in the gas, r²SCAN+rVV10 with zero-point terms was off by 0.18 eV on average (8%), and missed our mark on the changes between like reactions (0.28 eV off, or about 100% of their mean size). On those molecules ωB97M-V (7%) and CCSD(T) (5%) met our marks. The highest step of one atom's removal didn't predict the measured activation energies of eight whole etches of Si and SiO₂, and missed our mark. Three of those, all by halogens or their atoms, had a stage for which no path to a stable product was found, and the other five were off by 0.8 eV on average (about 80%). These checks, and any counts of repeated searches, are from calculations in our DFT code, another code. The quickest 26 of 28 steps that were searched afresh in both codes had the same sort of outcome, though in one a search found only a part of the path. Their r²SCAN+rVV10 barriers and other energies differed by a mean 0.018 eV (under 2%), and by at most 0.05 eV but for two reaction energies (0.13 and 0.28 eV), whose searches probably found different products. The other 2 weren't compared. RPBE has no dispersion term, so can put a state that dispersion binds, as it does a large adsorbed molecule, far too high. The methods' agreement is therefore also counted without it. A value “on a cluster” is a hybrid's on the slab, corrected to the named method on a cluster that is cut from it, and so isn't independent of that hybrid's."], "members": [{"member": "0, (*O)₂SiF₂, bond to *O (a back bond)", "r²SCAN+rVV10": 3.0, "CCSD(T) on a cluster": 3.39, "HSE06-D3(BJ)": 3.3, "rev-vdW-DF2": 2.88, "RPBE": 3.82, "ωB97M-V on a cluster": 3.23}, {"member": "1, (*O)SiF₃, bond to *O (a back bond)", "r²SCAN+rVV10": 2.27, "HSE06-D3(BJ)": 2.57, "rev-vdW-DF2": 2.33, "RPBE": 3.48, "ωB97M-V on a cluster": 2.46}], "agreement": {"margin": 0.03, "all methods but CCSD(T) on a cluster and RPBE and ωB97M-V on a cluster": {"on_each_member's_sign": {"agree": 2, "disagree": 0}, "on_each_pair's_order": {"agree": 1, "disagree": 0}}, "all methods": {"on_each_member's_sign": {"agree": 2, "disagree": 0}, "on_each_pair's_order": {"agree": 1, "disagree": 0}}, "HSE06-D3(BJ) against r²SCAN+rVV10": {"on_each_member's_sign": {"agree": 2, "disagree": 0}, "on_each_pair's_order": {"agree": 1, "disagree": 0}, "mean_difference": 0.3, "mean_absolute_difference_as_percent_of_the_mean_size": 11.4, "mean_absolute_difference_in_changes_between_members_as_percent_of_their_mean_size": 0.0}, "rev-vdW-DF2 against r²SCAN+rVV10": {"on_each_member's_sign": {"agree": 2, "disagree": 0}, "on_each_pair's_order": {"agree": 1, "disagree": 0}, "mean_difference": -0.03, "mean_absolute_difference_as_percent_of_the_mean_size": 3.4, "mean_absolute_difference_in_changes_between_members_as_percent_of_their_mean_size": 24.7}, "RPBE against r²SCAN+rVV10": {"on_each_member's_sign": {"agree": 2, "disagree": 0}, "on_each_pair's_order": {"agree": 1, "disagree": 0}, "mean_difference": 1.01, "mean_absolute_difference_as_percent_of_the_mean_size": 38.5, "mean_absolute_difference_in_changes_between_members_as_percent_of_their_mean_size": 53.4}, "ωB97M-V on a cluster against r²SCAN+rVV10": {"on_each_member's_sign": {"agree": 2, "disagree": 0}, "on_each_pair's_order": {"agree": 1, "disagree": 0}, "mean_difference": 0.21, "mean_absolute_difference_as_percent_of_the_mean_size": 8.0, "mean_absolute_difference_in_changes_between_members_as_percent_of_their_mean_size": 5.5}}}, {"quantity": "the largest rise on the whole way from the reactants to the products, any desorption included, in eV", "methods_and_checks": ["Plane-wave PAW DFT on slabs in VASP 6.6.1, with no zero-point terms. A learned potential proposed the structures, r²SCAN+rVV10 converged them, and any other method is a single point on those. Where 17 saddles from the same search were set against experiments, mostly for small molecules on silicon and metals, r²SCAN+rVV10's energy from the gas was off by 0.38 eV on average (70% of their mean size), and too low in 16. Against seven measured activation energies of eliminations from silanes, halodisilanes and germanes in the gas, r²SCAN+rVV10 with zero-point terms was off by 0.18 eV on average (8%), and missed our mark on the changes between like reactions (0.28 eV off, or about 100% of their mean size). On those molecules ωB97M-V (7%) and CCSD(T) (5%) met our marks. The highest step of one atom's removal didn't predict the measured activation energies of eight whole etches of Si and SiO₂, and missed our mark. Three of those, all by halogens or their atoms, had a stage for which no path to a stable product was found, and the other five were off by 0.8 eV on average (about 80%). These checks, and any counts of repeated searches, are from calculations in our DFT code, another code. The quickest 26 of 28 steps that were searched afresh in both codes had the same sort of outcome, though in one a search found only a part of the path. Their r²SCAN+rVV10 barriers and other energies differed by a mean 0.018 eV (under 2%), and by at most 0.05 eV but for two reaction energies (0.13 and 0.28 eV), whose searches probably found different products. The other 2 weren't compared. RPBE has no dispersion term, so can put a state that dispersion binds, as it does a large adsorbed molecule, far too high. The methods' agreement is therefore also counted without it. A value “on a cluster” is a hybrid's on the slab, corrected to the named method on a cluster that is cut from it, and so isn't independent of that hybrid's."], "members": [{"member": "0, (*O)₂SiF₂, bond to *O (a back bond)", "r²SCAN+rVV10": 3.0, "CCSD(T) on a cluster": 3.39, "HSE06-D3(BJ)": 3.3, "rev-vdW-DF2": 2.88, "RPBE": 3.92, "ωB97M-V on a cluster": 3.23}, {"member": "1, (*O)SiF₃, bond to *O (a back bond)", "r²SCAN+rVV10": 2.27, "HSE06-D3(BJ)": 2.57, "rev-vdW-DF2": 2.33, "RPBE": 3.66, "ωB97M-V on a cluster": 2.46}], "agreement": {"margin": 0.03, "all methods but CCSD(T) on a cluster and RPBE and ωB97M-V on a cluster": {"on_each_member's_sign": {"agree": 2, "disagree": 0}, "on_each_pair's_order": {"agree": 1, "disagree": 0}}, "all methods": {"on_each_member's_sign": {"agree": 2, "disagree": 0}, "on_each_pair's_order": {"agree": 1, "disagree": 0}}, "HSE06-D3(BJ) against r²SCAN+rVV10": {"on_each_member's_sign": {"agree": 2, "disagree": 0}, "on_each_pair's_order": {"agree": 1, "disagree": 0}, "mean_difference": 0.3, "mean_absolute_difference_as_percent_of_the_mean_size": 11.4, "mean_absolute_difference_in_changes_between_members_as_percent_of_their_mean_size": 0.0}, "rev-vdW-DF2 against r²SCAN+rVV10": {"on_each_member's_sign": {"agree": 2, "disagree": 0}, "on_each_pair's_order": {"agree": 1, "disagree": 0}, "mean_difference": -0.03, "mean_absolute_difference_as_percent_of_the_mean_size": 3.4, "mean_absolute_difference_in_changes_between_members_as_percent_of_their_mean_size": 24.7}, "RPBE against r²SCAN+rVV10": {"on_each_member's_sign": {"agree": 2, "disagree": 0}, "on_each_pair's_order": {"agree": 1, "disagree": 0}, "mean_difference": 1.16, "mean_absolute_difference_as_percent_of_the_mean_size": 43.8, "mean_absolute_difference_in_changes_between_members_as_percent_of_their_mean_size": 64.4}, "ωB97M-V on a cluster against r²SCAN+rVV10": {"on_each_member's_sign": {"agree": 2, "disagree": 0}, "on_each_pair's_order": {"agree": 1, "disagree": 0}, "mean_difference": 0.21, "mean_absolute_difference_as_percent_of_the_mean_size": 8.0, "mean_absolute_difference_in_changes_between_members_as_percent_of_their_mean_size": 5.5}}}, {"quantity": "the saddle's energy from the gas, in eV", "methods_and_checks": ["Plane-wave PAW DFT on slabs in VASP 6.6.1, with no zero-point terms. A learned potential proposed the structures, r²SCAN+rVV10 converged them, and any other method is a single point on those. Where 17 saddles from the same search were set against experiments, mostly for small molecules on silicon and metals, r²SCAN+rVV10's energy from the gas was off by 0.38 eV on average (70% of their mean size), and too low in 16. Against seven measured activation energies of eliminations from silanes, halodisilanes and germanes in the gas, r²SCAN+rVV10 with zero-point terms was off by 0.18 eV on average (8%), and missed our mark on the changes between like reactions (0.28 eV off, or about 100% of their mean size). On those molecules ωB97M-V (7%) and CCSD(T) (5%) met our marks. The highest step of one atom's removal didn't predict the measured activation energies of eight whole etches of Si and SiO₂, and missed our mark. Three of those, all by halogens or their atoms, had a stage for which no path to a stable product was found, and the other five were off by 0.8 eV on average (about 80%). These checks, and any counts of repeated searches, are from calculations in our DFT code, another code. The quickest 26 of 28 steps that were searched afresh in both codes had the same sort of outcome, though in one a search found only a part of the path. Their r²SCAN+rVV10 barriers and other energies differed by a mean 0.018 eV (under 2%), and by at most 0.05 eV but for two reaction energies (0.13 and 0.28 eV), whose searches probably found different products. The other 2 weren't compared. RPBE has no dispersion term, so can put a state that dispersion binds, as it does a large adsorbed molecule, far too high. The methods' agreement is therefore also counted without it. A value “on a cluster” is a hybrid's on the slab, corrected to the named method on a cluster that is cut from it, and so isn't independent of that hybrid's."], "members": [{"member": "0, (*O)₂SiF₂, bond to *O (a back bond)", "r²SCAN+rVV10": 2.72, "CCSD(T) on a cluster": 3.17, "HSE06-D3(BJ)": 3.08, "rev-vdW-DF2": 2.68, "RPBE": 3.92, "ωB97M-V on a cluster": 3.0}, {"member": "1, (*O)SiF₃, bond to *O (a back bond)", "r²SCAN+rVV10": 2.04, "HSE06-D3(BJ)": 2.38, "rev-vdW-DF2": 2.17, "RPBE": 3.66, "ωB97M-V on a cluster": 2.28}], "agreement": {"margin": 0.03, "all methods but CCSD(T) on a cluster and RPBE and ωB97M-V on a cluster": {"on_each_member's_sign": {"agree": 2, "disagree": 0}, "on_each_pair's_order": {"agree": 1, "disagree": 0}}, "all methods": {"on_each_member's_sign": {"agree": 2, "disagree": 0}, "on_each_pair's_order": {"agree": 1, "disagree": 0}}, "HSE06-D3(BJ) against r²SCAN+rVV10": {"on_each_member's_sign": {"agree": 2, "disagree": 0}, "on_each_pair's_order": {"agree": 1, "disagree": 0}, "mean_difference": 0.35, "mean_absolute_difference_as_percent_of_the_mean_size": 14.7, "mean_absolute_difference_in_changes_between_members_as_percent_of_their_mean_size": 2.9}, "rev-vdW-DF2 against r²SCAN+rVV10": {"on_each_member's_sign": {"agree": 2, "disagree": 0}, "on_each_pair's_order": {"agree": 1, "disagree": 0}, "mean_difference": 0.045, "mean_absolute_difference_as_percent_of_the_mean_size": 3.6, "mean_absolute_difference_in_changes_between_members_as_percent_of_their_mean_size": 25.0}, "RPBE against r²SCAN+rVV10": {"on_each_member's_sign": {"agree": 2, "disagree": 0}, "on_each_pair's_order": {"agree": 1, "disagree": 0}, "mean_difference": 1.41, "mean_absolute_difference_as_percent_of_the_mean_size": 59.2, "mean_absolute_difference_in_changes_between_members_as_percent_of_their_mean_size": 61.8}, "ωB97M-V on a cluster against r²SCAN+rVV10": {"on_each_member's_sign": {"agree": 2, "disagree": 0}, "on_each_pair's_order": {"agree": 1, "disagree": 0}, "mean_difference": 0.26, "mean_absolute_difference_as_percent_of_the_mean_size": 10.9, "mean_absolute_difference_in_changes_between_members_as_percent_of_their_mean_size": 5.9}}}, {"quantity": "the adsorption energy, in eV", "methods_and_checks": ["Plane-wave PAW DFT on slabs in VASP 6.6.1, with no zero-point terms. A learned potential proposed the structures, r²SCAN+rVV10 converged them, and any other method is a single point on those. Where 17 saddles from the same search were set against experiments, mostly for small molecules on silicon and metals, r²SCAN+rVV10's energy from the gas was off by 0.38 eV on average (70% of their mean size), and too low in 16. Against seven measured activation energies of eliminations from silanes, halodisilanes and germanes in the gas, r²SCAN+rVV10 with zero-point terms was off by 0.18 eV on average (8%), and missed our mark on the changes between like reactions (0.28 eV off, or about 100% of their mean size). On those molecules ωB97M-V (7%) and CCSD(T) (5%) met our marks. The highest step of one atom's removal didn't predict the measured activation energies of eight whole etches of Si and SiO₂, and missed our mark. Three of those, all by halogens or their atoms, had a stage for which no path to a stable product was found, and the other five were off by 0.8 eV on average (about 80%). These checks, and any counts of repeated searches, are from calculations in our DFT code, another code. The quickest 26 of 28 steps that were searched afresh in both codes had the same sort of outcome, though in one a search found only a part of the path. Their r²SCAN+rVV10 barriers and other energies differed by a mean 0.018 eV (under 2%), and by at most 0.05 eV but for two reaction energies (0.13 and 0.28 eV), whose searches probably found different products. The other 2 weren't compared. RPBE has no dispersion term, so can put a state that dispersion binds, as it does a large adsorbed molecule, far too high. The methods' agreement is therefore also counted without it. A value “on a cluster” is a hybrid's on the slab, corrected to the named method on a cluster that is cut from it, and so isn't independent of that hybrid's."], "members": [{"member": "0, (*O)₂SiF₂, bond to *O (a back bond)", "r²SCAN+rVV10": -0.27, "CCSD(T) on a cluster": -0.22, "HSE06-D3(BJ)": -0.22, "rev-vdW-DF2": -0.2, "RPBE": 0.1, "ωB97M-V on a cluster": -0.23}, {"member": "1, (*O)SiF₃, bond to *O (a back bond)", "r²SCAN+rVV10": -0.23, "HSE06-D3(BJ)": -0.19, "rev-vdW-DF2": -0.16, "RPBE": 0.19, "ωB97M-V on a cluster": -0.19}], "agreement": {"margin": 0.03, "all methods but CCSD(T) on a cluster and RPBE and ωB97M-V on a cluster": {"on_each_member's_sign": {"agree": 2, "disagree": 0}, "on_each_pair's_order": {"agree": 0, "disagree": 0, "too_close_to_tell": 1}}, "all methods": {"on_each_member's_sign": {"agree": 0, "disagree": 2}, "on_each_pair's_order": {"agree": 0, "disagree": 0, "too_close_to_tell": 1}}, "HSE06-D3(BJ) against r²SCAN+rVV10": {"on_each_member's_sign": {"agree": 2, "disagree": 0}, "on_each_pair's_order": {"agree": 0, "disagree": 0, "too_close_to_tell": 1}, "mean_difference": 0.045, "mean_absolute_difference_as_percent_of_the_mean_size": 18.0, "mean_absolute_difference_in_changes_between_members_as_percent_of_their_mean_size": 25.0}, "rev-vdW-DF2 against r²SCAN+rVV10": {"on_each_member's_sign": {"agree": 2, "disagree": 0}, "on_each_pair's_order": {"agree": 1, "disagree": 0}, "mean_difference": 0.07, "mean_absolute_difference_as_percent_of_the_mean_size": 28.0, "mean_absolute_difference_in_changes_between_members_as_percent_of_their_mean_size": 0.0}, "RPBE against r²SCAN+rVV10": {"on_each_member's_sign": {"agree": 0, "disagree": 2}, "on_each_pair's_order": {"agree": 1, "disagree": 0}, "mean_difference": 0.395, "mean_absolute_difference_as_percent_of_the_mean_size": 158.0, "mean_absolute_difference_in_changes_between_members_as_percent_of_their_mean_size": 125.0}, "ωB97M-V on a cluster against r²SCAN+rVV10": {"on_each_member's_sign": {"agree": 2, "disagree": 0}, "on_each_pair's_order": {"agree": 1, "disagree": 0}, "mean_difference": 0.04, "mean_absolute_difference_as_percent_of_the_mean_size": 16.0, "mean_absolute_difference_in_changes_between_members_as_percent_of_their_mean_size": 0.0}}}, {"quantity": "the reaction energy, in eV", "methods_and_checks": ["Plane-wave PAW DFT on slabs in VASP 6.6.1, with no zero-point terms. A learned potential proposed the structures, r²SCAN+rVV10 converged them, and any other method is a single point on those. Where 17 saddles from the same search were set against experiments, mostly for small molecules on silicon and metals, r²SCAN+rVV10's energy from the gas was off by 0.38 eV on average (70% of their mean size), and too low in 16. Against seven measured activation energies of eliminations from silanes, halodisilanes and germanes in the gas, r²SCAN+rVV10 with zero-point terms was off by 0.18 eV on average (8%), and missed our mark on the changes between like reactions (0.28 eV off, or about 100% of their mean size). On those molecules ωB97M-V (7%) and CCSD(T) (5%) met our marks. The highest step of one atom's removal didn't predict the measured activation energies of eight whole etches of Si and SiO₂, and missed our mark. Three of those, all by halogens or their atoms, had a stage for which no path to a stable product was found, and the other five were off by 0.8 eV on average (about 80%). These checks, and any counts of repeated searches, are from calculations in our DFT code, another code. The quickest 26 of 28 steps that were searched afresh in both codes had the same sort of outcome, though in one a search found only a part of the path. Their r²SCAN+rVV10 barriers and other energies differed by a mean 0.018 eV (under 2%), and by at most 0.05 eV but for two reaction energies (0.13 and 0.28 eV), whose searches probably found different products. The other 2 weren't compared. RPBE has no dispersion term, so can put a state that dispersion binds, as it does a large adsorbed molecule, far too high. The methods' agreement is therefore also counted without it. A value “on a cluster” is a hybrid's on the slab, corrected to the named method on a cluster that is cut from it, and so isn't independent of that hybrid's."], "members": [{"member": "0, (*O)₂SiF₂, bond to *O (a back bond)", "note": "It's to the lowest product found, which is at another bond or site than the path. The path's own is +1.51 eV in r²SCAN+rVV10.", "r²SCAN+rVV10": 1.01, "HSE06-D3(BJ)": 1.22, "rev-vdW-DF2": 1.35, "RPBE": 2.36}, {"member": "1, (*O)SiF₃, bond to *O (a back bond)", "note": "It's to the lowest product found. The path's own is +0.39 eV in r²SCAN+rVV10.", "r²SCAN+rVV10": 0.11, "HSE06-D3(BJ)": 0.08, "rev-vdW-DF2": 0.06, "RPBE": -0.15}], "agreement": {"margin": 0.03, "all methods but RPBE": {"on_each_member's_sign": {"agree": 2, "disagree": 0}, "on_each_pair's_order": {"agree": 1, "disagree": 0}}, "all methods": {"on_each_member's_sign": {"agree": 1, "disagree": 1}, "on_each_pair's_order": {"agree": 1, "disagree": 0}}, "HSE06-D3(BJ) against r²SCAN+rVV10": {"on_each_member's_sign": {"agree": 2, "disagree": 0}, "on_each_pair's_order": {"agree": 1, "disagree": 0}, "mean_difference": 0.09, "mean_absolute_difference_as_percent_of_the_mean_size": 21.4, "mean_absolute_difference_in_changes_between_members_as_percent_of_their_mean_size": 26.7}, "rev-vdW-DF2 against r²SCAN+rVV10": {"on_each_member's_sign": {"agree": 2, "disagree": 0}, "on_each_pair's_order": {"agree": 1, "disagree": 0}, "mean_difference": 0.145, "mean_absolute_difference_as_percent_of_the_mean_size": 34.8, "mean_absolute_difference_in_changes_between_members_as_percent_of_their_mean_size": 43.3}, "RPBE against r²SCAN+rVV10": {"on_each_member's_sign": {"agree": 1, "disagree": 1}, "on_each_pair's_order": {"agree": 1, "disagree": 0}, "mean_difference": 0.545, "mean_absolute_difference_as_percent_of_the_mean_size": 143.8, "mean_absolute_difference_in_changes_between_members_as_percent_of_their_mean_size": 178.9}}}]}